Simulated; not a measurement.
{"formula": "KC3O5N4H", "space_group": "P-1", "property": "effective masses", "method": {"name": "r²SCAN without spin–orbit coupling or phonons, as the bare bands' conductivity masses, averaged over each edge's carriers at 300 K", "program": "The DFT code and BoltzTraP2 26.3.1"}, "notes": ["A carrier's mass is the harmonic mean over directions.", "The distance to the next band is the least at one k-point, among the states within 0.1 eV of the edge.", "A density-of-states mass gives the effective density of states at 300 K, and can lie under the conductivity mass where a band isn't parabolic.", "Values are capped at 50 mₑ. A heavier mass is only rough, and the interpolation's noise can make it far too light.", "Coordinates of k are in the reciprocal axes of the conventional cell.", "The remaining notes are on the crystal's structure and ground state.", "The gap in r²SCAN is typically 20 to 30% too narrow, by our tests."], "caution": "Some of these results are doubtful; see the notes after them.", "values": {"electron_mass_mₑ": 15, "electron_masses_by_direction_mₑ": {"at 12° from [1−10]": 7.1, "at 9° from [110]": 21, "at 4° from c": "over 50"}, "electron_density_of_states_mass_mₑ": 13, "effective_density_of_conduction_states_at_300_K_per_cm3": 1.1e+21, "conduction_bottom_at": "zone-boundary point k = (0, 0.5, 0)", "distance_to_the_next_conduction_band_eV": 0.01, "hole_mass_mₑ": "over 50", "hole_masses_by_direction_mₑ": {"at 19° from c": 32, "at 16° from [1−10]": "over 50", "at 18° from [110]": "over 50"}, "hole_density_of_states_mass_mₑ": 21, "effective_density_of_valence_states_at_300_K_per_cm3": 2.4e+21, "valence_top_at": "zone-boundary point k = (0, 0.5, 0.5)", "distance_to_the_next_valence_band_eV": 0.03}, "structure": {"cell": {"a": 6.815, "b": 7.218, "c": 7.836, "alpha": 85.09, "beta": 82.54, "gamma": 65.01}, "sites": [["K", "2i", 0.1909, 0.1642, 0.4354], ["C", "2i", 0.2376, 0.1319, 0.902], ["C", "2i", 0.3903, 0.3282, 0.8403], ["C", "2i", 0.4876, 0.4552, 0.7418], ["O", "2i", 0.1611, 0.7176, 0.7737], ["O", "2i", 0.1991, 0.5404, 0.4042], ["O", "2i", 0.1983, 0.8244, 0.2863], ["O", "2i", 0.2804, 0.1776, 0.0501], ["O", "2i", 0.4222, 0.7771, 0.6247], ["N", "2i", 0.301, 0.2183, 0.7681], ["N", "2i", 0.2961, 0.6356, 0.3193], ["N", "2i", 0.3556, 0.6583, 0.7106], ["N", "2i", 0.3835, 0.3098, 0.0079], ["H", "2i", 0.1588, 0.0292, 0.9064]], "relaxed_in": "r²SCAN", "starting_structure": "a measured one from the Crystallography Open Database"}, "ground_state": {"method": "r²SCAN", "program": "dft", "energy_above_hull_meV_per_atom": 711, "magnetic_order": "none"}, "notes_on_the_results": {"notes": ["The conduction band comes within 0.02 eV of its bottom at the zone-boundary point k = (0, 0.5, 0.5) too.", "Electrons, whose edge lies at the zone-boundary point k = (0, 0.5, 0): 7.11 mₑ at 12° from [1−10], 20.7 at 9° from [110] and 100 at 4° from c, with a harmonic mean of 15.1. Their band comes within 0.02 eV of that edge at the zone-boundary point k = (0, 0.5, 0.5), where the gap counts as direct. Their density-of-states mass, with all bands and valleys, is 12.7 mₑ. At the edge's own wavevector, the next band lies 0.07 eV higher. Among the states within 0.1 eV of the edge, that vertical distance falls to about 0.01 eV.", "Holes, whose edge lies at the zone-boundary point k = (0, 0.5, 0.5): 31.8 mₑ at 19° from c, 69 at 16° from [1−10] and 130 at 18° from [110], with a harmonic mean of 56. Their density-of-states mass, with all bands and valleys, is 21.2 mₑ. At the edge's own wavevector, the next band lies 0.13 eV lower. Among the states within 0.1 eV of the edge, that vertical distance falls to about 0.03 eV."], "on_the_method": {"known_error": "We have no test on bands as narrow as its electrons' and holes', whose masses depend strongly on the functional, and whose real carriers often hop as small polarons."}}, "run_times": {"this_property": ["r²SCAN single point with band energies, 5 runs (28 atoms, 36 k-points): from 5 s (bands at 1 k-point) to 26 s (bands at 320 k-points) on 16 vCPUs (AMD EPYC), summing to 81 s.", "BoltzTraP2, band interpolation and Boltzmann transport (28 atoms, 6 bands, 199 irreducible k-points): 5 s on 4 vCPUs (Intel Xeon).", "Together these used 22 vCPU-minutes."]}}